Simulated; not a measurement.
{"formula": "KMgBO3", "space_group": "P2_13", "property": "Raman spectrum", "method": {"name": "harmonic modes at Γ, from force constants, Born charges and Raman tensors by perturbation theory in r²SCAN, with Placzek's formula for a powder's areas at 532 nm and 300 K, off resonance", "program": "The DFT code, with our own scripts for the modes, their symmetries and their areas", "known_error": "In our tests on 40 insulators, half of 110 measured Raman lines were met within 1.4%, and nine in ten within 7%; the line of largest area was the one that is measured strongest in 8 of 10 crystals (whose spectra we took from memory), and no efficiency was set against a measured one."}, "notes": ["Strongest means of largest area. Widths aren't calculated, and a narrow line may stand taller.", "Only a few kinds of bond are examined in naming a mode's motion, so it may also stretch others.", "Stability away from Γ wasn't calculated.", "The remaining notes are on the crystal's structure and ground state.", "The gap in r²SCAN is typically 20 to 30% too narrow, by our tests."], "structure": {"cell": {"a": 6.813}, "sites": [["K", "4a", 0.1152, 0.1152, 0.1152], ["Mg", "4a", 0.3939, 0.3939, 0.3939], ["B", "4a", 0.8444, 0.8444, 0.8444], ["O", "12b", 0.0047, 0.3345, 0.7891]], "relaxed_in": "r²SCAN", "starting_structure": "a measured one from the Crystallography Open Database"}, "values": {"lines_allowed_by_symmetry": 29, "strongest_line_cm-1": 929, "strongest_line_percent_of_area": 46, "strongest_line_efficiency_1e-9_per_cm_per_sr": 22, "total_efficiency_1e-9_per_cm_per_sr": 49, "lines": [{"frequency_cm-1": 102, "symmetry": "A", "area_percent_of_strongest": 8, "kinetic_energy_and_motion": "O 43%, K 42%"}, {"frequency_cm-1": 117, "symmetry": "E", "area_percent_of_strongest": 2, "kinetic_energy_and_motion": "K 75%, O 17%"}, {"frequency_cm-1": 123, "symmetry": "T", "area_percent_of_strongest": 11, "kinetic_energy_and_motion": "K 85%"}, {"frequency_cm-1": 134, "symmetry": "T", "area_percent_of_strongest": "<1", "kinetic_energy_and_motion": "K 90%"}, {"frequency_cm-1": 147, "symmetry": "E", "area_percent_of_strongest": 37, "kinetic_energy_and_motion": "O 53%, K 24%, Mg 15%"}, {"frequency_cm-1": 151, "symmetry": "A", "area_percent_of_strongest": 6, "kinetic_energy_and_motion": "K 58%, O 32%"}, {"frequency_cm-1": 151, "symmetry": "T", "area_percent_of_strongest": "<1", "kinetic_energy_and_motion": "K 71%, O 18%"}, {"frequency_cm-1": 189, "symmetry": "T", "area_percent_of_strongest": "<1", "kinetic_energy_and_motion": "O 83%; turns BO₃ groups"}, {"frequency_cm-1": 212, "symmetry": "T", "area_percent_of_strongest": 7, "kinetic_energy_and_motion": "O 88%; turns BO₃ groups"}, {"frequency_cm-1": 235, "symmetry": "A", "area_percent_of_strongest": "<1", "kinetic_energy_and_motion": "Mg 78%, O 18%"}, {"frequency_cm-1": 235, "symmetry": "T", "area_percent_of_strongest": 1, "kinetic_energy_and_motion": "O 62%, Mg 22%"}, {"frequency_cm-1": 245, "symmetry": "E", "area_percent_of_strongest": 5, "kinetic_energy_and_motion": "O 86%; turns BO₃ groups"}, {"frequency_cm-1": 265, "symmetry": "T", "area_percent_of_strongest": 4, "kinetic_energy_and_motion": "O 69%, Mg 24%; stretches Mg–O"}, {"frequency_cm-1": 285, "symmetry": "T", "area_percent_of_strongest": 6, "kinetic_energy_and_motion": "O 71%; shifts BO₃ groups"}, {"frequency_cm-1": 310, "symmetry": "T", "area_percent_of_strongest": "<1", "kinetic_energy_and_motion": "O 48%, Mg 46%; stretches Mg–O"}, {"frequency_cm-1": 370, "symmetry": "A", "area_percent_of_strongest": "<1", "kinetic_energy_and_motion": "O 87%; turns BO₃ groups"}, {"frequency_cm-1": 381, "symmetry": "E", "area_percent_of_strongest": "<1", "kinetic_energy_and_motion": "Mg 71%, O 26%; stretches Mg–O"}, {"frequency_cm-1": 381, "symmetry": "T", "area_percent_of_strongest": "<1", "kinetic_energy_and_motion": "Mg 69%, O 27%; stretches Mg–O"}, {"frequency_cm-1": 416, "symmetry": "T", "area_percent_of_strongest": 2, "kinetic_energy_and_motion": "Mg 79%, O 17%; stretches Mg–O"}, {"frequency_cm-1": 622, "symmetry": "E", "area_percent_of_strongest": 3, "kinetic_energy_and_motion": "O 94%; bends BO₃ groups"}, {"frequency_cm-1": 637, "symmetry": "T", "area_percent_of_strongest": "<1", "kinetic_energy_and_motion": "O 92%; bends BO₃ groups"}, {"frequency_cm-1": 658, "symmetry": "T", "area_percent_of_strongest": "<1", "kinetic_energy_and_motion": "O 96%; bends BO₃ groups"}, {"frequency_cm-1": 734, "symmetry": "A", "area_percent_of_strongest": 1, "kinetic_energy_and_motion": "B 79%, O 20%; bends BO₃ groups"}, {"frequency_cm-1": 742, "symmetry": "T", "area_percent_of_strongest": "<1", "kinetic_energy_and_motion": "B 77%, O 23%; bends BO₃ groups"}, {"frequency_cm-1": 927, "symmetry": "T", "area_percent_of_strongest": 3, "kinetic_energy_and_motion": "O 100%; stretches B–O symmetrically"}, {"frequency_cm-1": 929, "symmetry": "A", "area_percent_of_strongest": 100, "kinetic_energy_and_motion": "O 100%; stretches B–O symmetrically"}, {"frequency_cm-1": 1312, "symmetry": "E", "area_percent_of_strongest": 2, "kinetic_energy_and_motion": "B 75%, O 24%; stretches B–O antisymmetrically"}, {"frequency_cm-1": 1320, "symmetry": "T", "area_percent_of_strongest": 13, "kinetic_energy_and_motion": "B 75%, O 25%; stretches B–O antisymmetrically"}, {"frequency_cm-1": 1334, "symmetry": "T", "area_percent_of_strongest": 1, "kinetic_energy_and_motion": "B 74%, O 26%; stretches B–O antisymmetrically"}], "optical_modes_by_where_symmetry_allows_them": {"Raman": "6A + 6E", "Raman and infrared": "17T"}, "mean_electronic_permittivity": 2.37}, "ground_state": {"method": "r²SCAN", "program": "dft", "energy_above_hull_meV_per_atom": 1, "magnetic_order": "none"}, "notes_on_the_results": {"notes": ["In the vibration at 929 cm⁻¹, with the largest move of an atom taken as 0.1 Å, the first-order changes of length include +0.10 Å for B–O (1.37 Å long) and −0.09 to −0.03 Å for K–O (2.75 to 2.78 Å long, and changing most at 2.75).", "Polar modes are given at their transverse frequencies, with only the Raman area that is scattered within about 15 cm⁻¹ of those. Their longitudinal and oblique waves scatter at other frequencies, up to 1392 cm⁻¹, and are left out of the lines, the total and the shares."]}, "run_times": {"this_property": ["r²SCAN DFPT Γ-point phonons, permittivity and Born charges with their ground state (24 atoms, 32 k-points, further k-points of its own for the field's response): 35 s on 16 vCPUs (AMD EPYC).", "r²SCAN DFPT Raman tensors and χ⁽²⁾ with their ground state (24 atoms, 3×3×3 k-mesh, further k-points of its own for the field's response): 41 s on 16 vCPUs (Intel Xeon).", "Together these used 20 vCPU-minutes."]}}